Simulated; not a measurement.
{"formula": "Ba6Te5S", "space_group": "C2/m", "property": "infrared spectrum", "method": {"name": "r²SCAN+rVV10, from the harmonic vibrations at Γ and the Born charges, with the response to a field in r²SCAN", "program": "dft", "known_error": "In our tests of r²SCAN on 200 measured infrared and Raman lines of 41 crystals, half of the frequencies were within 1.6% and nine in ten within 7%, soft ones worst, but no intensity was compared with a measurement."}, "notes": ["By symmetry, the optical modes are 7Ag + 8Bg, seen in Raman spectra alone; and 7Au + 11Bu, seen in infrared spectra alone.", "Only a few kinds of bond are examined in naming a mode's motion, so it may also stretch others.", "The lines are at their harmonic, transverse frequencies. Stability away from Γ wasn't calculated. Intensities are areas, averaged over directions and for a mole of the formula as it's written. A relative one has the largest as 100, and is null where symmetry forbids the line. Brackets give the direction of the field that is absorbed. Only the main shares of the kinetic energy are given.", "The values leave out spin–orbit coupling.", "The remaining notes are on the crystal's structure and ground state.", "The gap in r²SCAN+rVV10 is typically 20 to 30% too narrow, by our tests.", "With spin–orbit coupling a gap in r²SCAN+rVV10 is usually too narrow, so it needn't be nearer the real one than the gap without."], "caution": "Some of these results are doubtful; see the notes after them.", "structure": {"cell": {"a": 8.474, "b": 14.668, "c": 8.464, "beta": 109.52}, "sites": [["Ba", "4i", 0.263, 0, 0.7421], ["Ba", "8j", 0.2398, 0.3408, 0.7417], ["Te", "2a", 0, 0, 0], ["Te", "4g", 0, 0.3294, 0], ["Te", "4h", 0, 0.1662, 0.5], ["S", "2d", 0, 0.5, 0.5]], "relaxed_in": "r²SCAN+rVV10", "starting_structure": "a calculated one from the Alexandria database"}, "values": {"infrared_active_lines": 18, "strongest_line_cm-1": 111, "its_intensity_km_per_mol": 304, "total_intensity_km_per_mol": 2222, "highest_polar_longitudinal_frequency_cm-1": 175, "lines": [{"frequency_cm-1": 54, "symmetry": "Bg", "relative_intensity": null, "raman_active": true, "kinetic_energy": "Ba 71%, Te 29%"}, {"frequency_cm-1": 57, "symmetry": "Ag", "relative_intensity": null, "raman_active": true, "kinetic_energy": "Ba 80%, Te 20%"}, {"frequency_cm-1": 58, "symmetry": "Bg", "relative_intensity": null, "raman_active": true, "kinetic_energy": "Ba 61%, Te 39%"}, {"frequency_cm-1": 62, "symmetry": "Bu (⊥ b)", "relative_intensity": 2, "raman_active": false, "kinetic_energy": "Te 51%, Ba 49%"}, {"frequency_cm-1": 63, "symmetry": "Bg", "relative_intensity": null, "raman_active": true, "kinetic_energy": "Ba 55%, Te 45%"}, {"frequency_cm-1": 65, "symmetry": "Au (∥ b)", "relative_intensity": 5, "raman_active": false, "kinetic_energy": "Ba 63%, Te 37%"}, {"frequency_cm-1": 65, "symmetry": "Bu (⊥ b)", "relative_intensity": 3, "raman_active": false, "kinetic_energy": "Ba 60%, Te 39%"}, {"frequency_cm-1": 68, "symmetry": "Bu (⊥ b)", "relative_intensity": 18, "raman_active": false, "kinetic_energy": "Ba 80%, Te 20%"}, {"frequency_cm-1": 70, "symmetry": "Ag", "relative_intensity": null, "raman_active": true, "kinetic_energy": "Ba 67%, Te 33%"}, {"frequency_cm-1": 73, "symmetry": "Bg", "relative_intensity": null, "raman_active": true, "kinetic_energy": "Ba 67%, Te 33%"}, {"frequency_cm-1": 78, "symmetry": "Bu (⊥ b)", "relative_intensity": 56, "raman_active": false, "kinetic_energy": "Te 59%, Ba 41%", "motion": "stretches Ba–Te"}, {"frequency_cm-1": 84, "symmetry": "Au (∥ b)", "relative_intensity": 48, "raman_active": false, "kinetic_energy": "Ba 50%, Te 50%"}, {"frequency_cm-1": 87, "symmetry": "Ag", "relative_intensity": null, "raman_active": true, "kinetic_energy": "Ba 82%, Te 18%"}, {"frequency_cm-1": 87, "symmetry": "Au (∥ b)", "relative_intensity": 0, "raman_active": false, "kinetic_energy": "Te 84%, Ba 15%"}, {"frequency_cm-1": 88, "symmetry": "Ag", "relative_intensity": null, "raman_active": true, "kinetic_energy": "Te 62%, Ba 38%"}, {"frequency_cm-1": 89, "symmetry": "Bu (⊥ b)", "relative_intensity": 18, "raman_active": false, "kinetic_energy": "Te 93%", "motion": "stretches Ba–Te"}, {"frequency_cm-1": 90, "symmetry": "Bg", "relative_intensity": null, "raman_active": true, "kinetic_energy": "Te 53%, Ba 47%", "motion": "stretches Ba–Te"}, {"frequency_cm-1": 93, "symmetry": "Bg", "relative_intensity": null, "raman_active": true, "kinetic_energy": "Te 91%", "motion": "stretches Ba–Te"}, {"frequency_cm-1": 95, "symmetry": "Au (∥ b)", "relative_intensity": 17, "raman_active": false, "kinetic_energy": "Ba 89%"}, {"frequency_cm-1": 98, "symmetry": "Bu (⊥ b)", "relative_intensity": 56, "raman_active": false, "kinetic_energy": "Te 61%, Ba 38%", "motion": "stretches Ba–Te"}, {"frequency_cm-1": 99, "symmetry": "Bu (⊥ b)", "relative_intensity": 2, "raman_active": false, "kinetic_energy": "Te 78%, Ba 17%", "motion": "stretches Ba–Te"}, {"frequency_cm-1": 101, "symmetry": "Ag", "relative_intensity": null, "raman_active": true, "kinetic_energy": "Ba 69%, Te 31%", "motion": "stretches Ba–Te"}, {"frequency_cm-1": 107, "symmetry": "Au (∥ b)", "relative_intensity": 64, "raman_active": false, "kinetic_energy": "Ba 67%, Te 33%", "motion": "stretches Ba–Te"}, {"frequency_cm-1": 107, "symmetry": "Bg", "relative_intensity": null, "raman_active": true, "kinetic_energy": "Te 60%, Ba 40%", "motion": "stretches Ba–Te"}, {"frequency_cm-1": 111, "symmetry": "Au (∥ b)", "relative_intensity": 30, "raman_active": false, "kinetic_energy": "Ba 59%, Te 40%", "motion": "stretches Ba–Te"}, {"frequency_cm-1": 111, "symmetry": "Bu (⊥ b)", "relative_intensity": 100, "raman_active": false, "kinetic_energy": "Ba 50%, Te 49%", "motion": "stretches Ba–Te"}, {"frequency_cm-1": 112, "symmetry": "Bu (⊥ b)", "relative_intensity": 85, "raman_active": false, "kinetic_energy": "Te 54%, Ba 45%", "motion": "stretches Ba–Te"}, {"frequency_cm-1": 113, "symmetry": "Ag", "relative_intensity": null, "raman_active": true, "kinetic_energy": "Ba 65%, Te 35%", "motion": "stretches Ba–Te"}, {"frequency_cm-1": 115, "symmetry": "Bg", "relative_intensity": null, "raman_active": true, "kinetic_energy": "Ba 50%, Te 50%", "motion": "stretches Ba–Te"}, {"frequency_cm-1": 121, "symmetry": "Ag", "relative_intensity": null, "raman_active": true, "kinetic_energy": "Ba 97%"}, {"frequency_cm-1": 147, "symmetry": "Bu (⊥ b)", "relative_intensity": 78, "raman_active": false, "kinetic_energy": "S 95%", "motion": "stretches Ba–S"}, {"frequency_cm-1": 148, "symmetry": "Au (∥ b)", "relative_intensity": 79, "raman_active": false, "kinetic_energy": "S 96%", "motion": "stretches Ba–S"}, {"frequency_cm-1": 149, "symmetry": "Bu (⊥ b)", "relative_intensity": 70, "raman_active": false, "kinetic_energy": "S 92%", "motion": "stretches Ba–S"}]}, "ground_state": {"method": "r²SCAN+rVV10", "program": "dft", "energy_above_hull_meV_per_atom": 23, "magnetic_order": "none"}, "notes_on_the_results": {"notes": ["The second strongest line, at 112 cm⁻¹, is 85% as strong as the strongest, so a small error could make them change places.", "The Born charges, as means over directions and each element's atoms, are 2.53 for Ba, −2.49 for Te and −2.75 for S."]}, "run_times": {"this_property": ["r²SCAN+rVV10 finite-difference Γ-point phonons with their ground state (12 atoms, 36 k-points): 2.7 min on 16 vCPUs (Intel Xeon).", "r²SCAN DFPT permittivity and Born charges with their ground state (12 atoms, 36 k-points, further k-points of its own for the field's response): 52 s on 16 vCPUs (AMD EPYC).", "Together these used 57 vCPU-minutes."]}}